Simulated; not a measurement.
{"formula": "HfNiGa", "space_group": "P-62m", "property": "surface energy and work function", "of": {"face": "(1 0 -1 0)", "terminations": ["HfNiGa, with Ga at 1.54 Å beneath it as cut", "Ga, with Ni at 0.43 Å beneath it as cut"]}, "method": {"name": "r²SCAN on a slab", "program": "dft", "known_error": "In our r²SCAN tests, work functions were 0.2 eV too low on average and up to 0.7 (37 faces of 16 crystals), and five elements' mean surface energies within 21% of measurement; compounds' are untested."}, "notes": ["The slab has no spin, so any moment that Ni would take up at the face is left out.", "The surface stress is rough: in our test on one face of a metal, it went from 0.8 to 1.9 N/m with the mesh and the thickness.", "The slab's two sides differ, so its energy and stress are their means, and any pair of numbers is in the order of the terminations.", "The slab is bare and stoichiometric. A learned potential (PET-OMat) chose its cut and starting positions, from which r²SCAN relaxed it, with its middle held. A reconstruction may have been missed, and no other thickness was tried.", "The values leave out spin–orbit coupling."], "structure": {"cell": {"a": 6.822, "c": 3.386}, "sites": [["Hf", "3f", 0.4018, 0, 0], ["Ni", "1a", 0, 0, 0], ["Ni", "2d", "1/3", "2/3", 0.5], ["Ga", "3g", 0.7396, 0, 0.5]], "relaxed_in": "r²SCAN", "starting_structure": "a calculated one from the Materials Project", "slab": {"atoms": 27, "thickness_A": 17.7, "surface_cell": {"a": 3.39, "b": 6.82, "gamma": 90.0}}}, "values": {"mean_surface_energy_J_per_m2": 2.24, "work_function_eV": [4.46, 4.79], "mean_tensile_surface_stress_averaged_over_directions_N_per_m": 2.0, "outer_atoms_move_out_from_slab_middle_A": [{"Hf": -0.16, "Ni": -0.12, "Ga": 0.17}, {"Ga": 0.04}]}, "ground_state": {"method": "r²SCAN", "program": "dft", "energy_above_hull_meV_per_atom": 0, "magnetic_order": "none"}, "notes_on_the_results": {"notes": ["The cut breaks 17.3 Hf–Ga (2.94 Å), 13.0 Hf–Ni (2.68 to 2.74 Å) and 13.0 Ni–Ga (2.45 to 2.56 Å) bonds per nm², for the two new faces together.", "Another cut of this face gives 2.31 J/m², as the mean of its two sides."]}, "run_times": {"this_property": ["The learned potential PET-OMat, first guess at the structure, which DFT may not use (9 atoms): 9 s on 4 vCPUs (Intel Xeon).", "The learned potential PET-OMat, screening and relaxations of candidate slabs, 3 runs (at most 112 atoms): from 69 s (1 face) to 5.4 min (9 faces) on 16 vCPUs (AMD EPYC), summing to 8.3 min.", "r²SCAN relaxation in a fixed cell, 4 runs (cell with vacuum): from 63 s (27 atoms, 66 k-points, 5 steps) to 3.9 min (72 atoms, 24 k-points, 6 steps) on 16 vCPUs, summing to 9.6 min.", "r²SCAN relaxation in a fixed cell (36 atoms, 44 k-points, cell with vacuum, 5 steps): 6.0 min on 4 vCPUs (Intel Xeon 6975P-C).", "r²SCAN single point, 5 runs: from 67 s (9 atoms, 1,520 k-points) to 7.3 min (45 atoms, 64 k-points, cell with vacuum) on 4 vCPUs, summing to 21 min.", "r²SCAN single point, 5 runs: from 66 s (18 atoms, 704 k-points) to 4.1 min (72 atoms, 40 k-points, cell with vacuum) on 16 vCPUs (AMD EPYC), summing to 12 min.", "Together these used 9.7 vCPU-hours.", "These runs were for 5 cuts of its faces together."]}}